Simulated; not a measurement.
{"formula": "CeNi2Si2", "space_group": "I4/mmm", "property": "orbital make-up of the electronic states", "method": {"name": "r²SCAN, with Löwdin's projections of the states", "program": "our DFT code", "known_error": "In our tests on 61 crystals, our DFT code and VASP agreed within 0.05 eV on a centre and 1 point on a share nine times in ten, but another choice of orbitals often changes a share by 10 to 60% of itself, and typically moves a centre by 0.1 eV, or by 0.3 for an early metal's d and 0.7 for a metal's p."}, "notes": ["Our DFT code projects the states on free atoms' orbitals, made orthogonal by Löwdin's method, and our own script averages over energy, so counts and shares are approximate.", "A shell's centre is the mean energy of the middle 80% of its filled states, over all its element's atoms, and its marks are the means around their 10% and 90% points. Its count includes its share of the bonds, so a formally empty shell has one too.", "Energies are from the Fermi level, and states are counted down to −12 eV, or −17 for Ce 5d and Si 3p. A shell may have gaps between its marks, so its centre is a mean and needn't be a level. Weight in a distant band can pull a mark far out, and the centre too.", "Densities of states are of both spins, and are converged to about 5%, except beside narrow peaks and in dips. Those at the Fermi level are averaged over about 0.1 eV, so beside a steep edge they take in its tail.", "The rest of the states lies in shells that aren't named, such as most elements' outer s, or in no orbital, as between the atoms. Most metals' empty p shells aren't projected on, so their neighbours' counts and shares take in part of that weight.", "The d shell of Ce is wide enough to take in part of the neighbours' states, so its weight in the filled states and at the Fermi level can be too high.", "These states are calculated without spin–orbit coupling, which would split Ce 4f.", "The remaining notes are on the crystal's structure and ground state.", "A real form can lie above another if it is made at high pressure or temperature. DFT can also misrank two forms, as r²SCAN puts rutile above anatase, and hcp Co above bcc.", "r²SCAN leaves the 4f electron of trivalent Ce at the Fermi level, which can make an insulator a metal. A partly filled 4f shell has several states in r²SCAN, and a calculation can end in one that is up to 0.1 eV per atom above the lowest.", "r²SCAN can give a metal moments that are too large, or that the real one lacks, and can choose the wrong order."], "caution": "The crystal's structure or ground state is in some doubt; see the notes after the results.", "values": {"filled_shells": {"Ce 5d": {"electrons_per_atom": 2.6, "centre_eV": -2.84, "lower_mark_eV": -8.1, "upper_mark_eV": -0.4}, "Ce 4f": {"electrons_per_atom": 1.0, "centre_eV": -0.7, "lower_mark_eV": -2.9, "upper_mark_eV": -0.1}, "Ni 3d": {"electrons_per_atom": 8.9, "centre_eV": -2.22, "lower_mark_eV": -3.6, "upper_mark_eV": -0.8}, "Si 3p": {"electrons_per_atom": 2.9, "centre_eV": -3.34, "lower_mark_eV": -6.0, "upper_mark_eV": -0.7}}, "states_at_the_fermi_level_per_eV_per_atom": 0.74, "mean_states_per_eV_per_atom_in_ranges_from_the_fermi_level": {"−1.5 to 0 eV": 0.85, "−0.3 to 0 eV": 1.03, "0 to 0.3 eV": 1.17, "0 to 1.5 eV": 2.01}, "shares_at_the_fermi_level_percent": {"Ni 3d": 34, "Ce 4f": 32, "Si 3p": 15, "Ce 5d": 13, "the rest": 5}, "states_at_the_fermi_level_per_eV_per_atom_of_its_element": {"Ce 5d": 0.5, "Ce 4f": 1.2, "Ni 3d": 0.64, "Si 3p": 0.28}}, "structure": {"cell": {"a": 4.031, "c": 9.452}, "sites": [["Ce", "2a", 0, 0, 0], ["Ni", "4d", 0, 0.5, 0.25], ["Si", "4e", 0, 0, 0.3704]], "relaxed_in": "r²SCAN", "starting_structure": "a measured one from the Crystallography Open Database"}, "ground_state": {"method": "r²SCAN", "program": "our DFT code", "energy_above_hull_meV_per_atom": 15, "magnetic_order": "ferromagnetic"}, "notes_on_the_results": {"notes": ["Within 1.5 eV of the Fermi level the density of states, per eV and atom and averaged over about 0.1 eV, is highest (4.38) at +0.90 eV. It stays above half of that from +0.68 to +1.13 eV. Within 1.5 eV of the Fermi level it is lowest (0.43) at −1.00 eV.", "The remaining notes are on the crystal's structure and ground state.", "The crystal lies 15 meV per atom above another structure of this formula, one built by analogy with a form of CePt₂Si₂, in space group P4/nmm."]}, "run_times": {"this_property": ["Our DFT code, r²SCAN single point with density of states (5 atoms, 10×10×10 k-mesh, 18×18×18 k-mesh for the density of states, spin-polarised): 23 s on 16 vCPUs (AMD EPYC)."]}}